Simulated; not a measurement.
{"formula": "NaAg2Cl4", "space_group": "Imma", "property": "relaxed structure and formation energy", "method": {"name": "r²SCAN+rVV10", "program": "dft"}, "notes": ["The hull is built from a list of measured and predicted phases of these elements, in the same method. Most of those were relaxed by a learned potential and then loosely by DFT, which in a few left the potential's cell as it was.", "In our tests the cohesive energies of 22 transition metals missed by 0.4 eV per atom on average, and a compound carries its elements' errors in proportion.", "The states at the Fermi level are averaged over about 0.1 eV.", "A label such as Ag1 counts that element's sites, in the structure's order.", "The formation energy is relative to bcc Na, fcc Ag and Cl₂ molecules."], "caution": "Some of these results are doubtful; see the notes after them.", "values": {"formation_energy_eV_per_atom": -1.046, "energy_above_hull_meV_per_atom": 25, "cohesive_energy_eV_per_atom": 2.86, "band_gap_eV": 0.0, "states_at_fermi_level_per_eV_per_atom": 0.5, "unenhanced_sommerfeld_coefficient_mJ_per_K2_per_mol_of_atoms": 1.17, "density_g_per_cm3": 4.16, "volume_Å3_per_atom": 21.69, "magnetic_order": "none", "dimensions_of_bonding": 3, "is_polar": false, "nearest_neighbours_Å": {"Ag–Cl": 2.48, "Na–Cl": 2.66}, "neighbours": {"Na": "6 Cl (2 at 2.66 and 4 at 2.76 Å) [NaCl₆ octahedron, angles 77 to 103°]", "Ag1": "6 Cl (2 at 2.64 and 4 at 2.68 Å) [AgCl₆ octahedron, angles 83 to 97°]", "Ag2": "6 Cl (2 at 2.48, 2 at 2.62 and 2 at 2.94 Å) [AgCl₆ octahedron, uneven bonds, angles 72 to 116°]", "Cl1": "3 Ag (1 at 2.48 and 2 at 2.68 Å) and 1 Na at 2.66 Å", "Cl2": "3 Ag (1 at 2.62, 1 at 2.64 and 1 at 2.94 Å) and 2 Na at 2.76 Å"}, "shortest_distances_of_other_pairs_Å": {"Na–Ag": 3.48, "Ag–Ag": 3.94}, "lowest_mixture_of_other_formulas": [{"formula": "Ag3Cl5", "space_group": "C2/m", "share_of_atoms": 0.381, "formation_energy_eV_per_atom": -0.621, "structure_is_by_analogy": true}, {"formula": "Ag3Cl4", "space_group": "P-1", "share_of_atoms": 0.333, "formation_energy_eV_per_atom": -0.66, "structure_is_by_analogy": true}, {"formula": "NaCl", "space_group": "Fm-3m", "share_of_atoms": 0.286, "formation_energy_eV_per_atom": -2.147, "structure_is_from": "the Materials Project"}], "energy_above_that_mixture_meV_per_atom": 25}, "structure": {"cell": {"a": 7.884, "b": 8.525, "c": 9.034}, "sites": [["Na", "4a", 0, 0, 0], ["Ag", "4c", 0.25, 0.25, 0.25], ["Ag", "4e", 0, 0.25, 0.695], ["Cl", "8h", 0, 0.041, 0.2924], ["Cl", "8i", 0.2178, 0.25, -0.0413]], "relaxed_in": "r²SCAN+rVV10", "before_relaxation": {"source": "a calculated one from the Alexandria database", "space_group": "Imma", "cell": {"a": 8.076, "b": 8.093, "c": 10.873}, "sites": [["Na", "4a", 0, 0, 0], ["Ag", "4c", 0.25, 0.25, 0.25], ["Ag", "4e", 0, 0.25, 0.618], ["Cl", "8h", 0, 0.0133, 0.2546], ["Cl", "8i", 0.2401, 0.25, 0.0213]]}}, "notes_on_the_results": {"notes": ["DFT reaches this structure both by itself and after a learned potential has taken the relaxation's first steps. No distortion of lower symmetry was looked for, except any that an order of spins or orbitals brings, so the crystal may be unstable against one.", "The crystal's relaxation moved far from the starting structure.", "Through its 6 Cl, Na shares faces with 2 Ag, edges with 2 Na and 4 Ag, and corners with 4 Ag. Through its 6 Cl, Ag1 shares edges with 4 Na and 2 Ag, and corners with 8 Ag (Ag–Cl–Ag 116 to 150°). Through its 6 Cl, Ag2 shares faces with 2 Na, edges with 2 Ag, and corners with 4 Na and 8 Ag (Ag–Cl–Ag 116 to 150°).", "No lower state came from starting with parallel or opposed spins.", "By the formula's charges, there are holes on its Ag or its anions, which r²SCAN+rVV10 may spread too far. So the real crystal may have moments or a gap, as most other salts with such holes do in our calculations."], "on_the_method": {"known_error": "On compounds with a large volume per atom in our tests, it missed measured formation enthalpies by 0.06 eV per atom and volumes by 1.7% on average. Its competing phases and elements may have used any of our builds. Put on one zero, their energies agreed within 0.13 meV per atom in nine of ten, but about one magnetic run in fifty ended in another state."}}, "run_times": {"relaxation_and_ground_state": ["The learned potential PET-MAD, first guess at the structure, which DFT may not use (14 atoms): 13 s on 4 vCPUs (AMD EPYC).", "r²SCAN+rVV10 single point, 9 runs (14 atoms): from 13 s (3×3×3 k-mesh, spin-polarised) to 27 s (4×4×4 k-mesh, spin-polarised, light settings) on 4 vCPUs, summing to 2.7 min.", "r²SCAN+rVV10 single point, 9 runs: from 9 s to 26 s (both of those: 14 atoms, 4×4×4 k-mesh, spin-polarised, light settings) on 16 vCPUs, summing to 2.2 min.", "r²SCAN+rVV10 relaxation, 6 runs (14 atoms): from 6 s (5×5×5 k-mesh, 2 steps) to 97 s (5×5×5 k-mesh, spin-polarised, 17 steps) on 16 vCPUs, summing to 4.2 min.", "r²SCAN+rVV10 single point with band energies (14 atoms, 192 k-points, bands at 153 k-points): 12 s on 16 vCPUs (AMD EPYC).", "Together these used 2.0 vCPU-hours."]}}